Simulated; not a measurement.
{"formula": "Sr3Ta4O12F2", "space_group": "R-3m", "property": "band gap", "method": {"name": "HSE06, without phonons or spin–orbit coupling, but for the values that name the coupling", "program": "dft"}, "notes": ["HSE06's band edges were sought on its k-mesh, at points where the ground state's bands lie at or near their edges, and where its own levels pointed to a narrower gap. So a place that symmetry doesn't fix is usually taken from those bands, and is only rough.", "The change that spin–orbit coupling makes to the gap is from HSE06 made self-consistent with it.", "Coordinates of k are in the reciprocal axes of the conventional cell."], "structure": {"cell": {"a": 7.529, "c": 18.01}, "sites": [["Sr", "9d", 0.5, 0, 0.5], ["Ta", "3b", 0, 0, 0.5], ["Ta", "9e", 0.5, 0, 0], ["O", "18h", 0.121, 0.879, 0.6892], ["O", "18h", 0.1277, 0.8723, 0.4404], ["F", "6c", 0, 0, 0.1238]], "relaxed_in": "r²SCAN", "starting_structure": "a calculated one from the Materials Project"}, "values": {"band_gap_eV": 4.96, "gap_type": "indirect", "valence_top_at": "near k = (0.34, 0.34, 0)", "conduction_bottom_at": "Γ", "least_direct_gap_eV": 5.25, "least_direct_gap_at": "zone-boundary point k = (0.5, 0, 0.5)", "band_gap_with_spin_orbit_eV": 4.88, "least_direct_gap_with_spin_orbit_eV": 5.1}, "ground_state": {"method": "r²SCAN", "program": "dft", "energy_above_hull_meV_per_atom": 23, "band_gap_eV": 3.89, "band_gap_with_spin_orbit_eV": 3.8, "magnetic_order": "none"}, "notes_on_the_results": {"on_the_method": {"known_error": "In our tests on 35 oxides of early transition metals to which it gave over 4 eV, HSE06's gap was always wider than the measured one, mostly an edge of absorption, by 1.0 eV on average."}}, "run_times": {"this_property": ["HSE06 single point with band energies, 2 runs (21 atoms, 16 k-points): 19 s (bands at 2 k-points) and 21 s (bands at 5 k-points) on 16 vCPUs (AMD EPYC).", "HSE06+SOC single point with band energies (21 atoms, 16 k-points, bands at 2 k-points): 94 s on 32 vCPUs (AMD EPYC).", "Together these used 61 vCPU-minutes."]}}